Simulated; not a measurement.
{"formula": "Ta6VAl", "space_group": "Pm-3", "property": "magnetic moments under pressure", "method": {"name": "r²SCAN, from cells of slightly less and more volume with the shape and atoms relaxed, at 0 K", "program": "dft", "known_error": "In our tests of r²SCAN on three strongly magnetic metals, the net moment's fall with pressure was within 12% of the measured one in two of them, but three times too small in YFe₂, and in 29 crystals whose d ln m/d ln V was 1 or more, another meta-GGA found no magnetic order in half, and typically differed by a factor of two in the rest."}, "notes": ["The values leave out spin–orbit coupling.", "The remaining notes are on the crystal's structure and ground state.", "r²SCAN can give a metal moments that are too large, or that the real one lacks, and can choose the wrong order."], "structure": {"cell": {"a": 5.17}, "sites": [["Ta", "6f", 0.247, 0, 0.5], ["V", "1a", 0, 0, 0], ["Al", "1b", 0.5, 0.5, 0.5]], "relaxed_in": "r²SCAN", "starting_structure": "a calculated one from the Alexandria database"}, "values": {"log_moment_slope_with_log_volume": 7.31, "hydrostatic_bulk_modulus_GPa": 184}, "ground_state": {"method": "r²SCAN", "program": "dft", "energy_above_hull_meV_per_atom": 57, "magnetic_order": "ferromagnetic"}, "notes_on_the_results": {"notes": ["With 2% less and more volume (steps of 0.02 in ln V), and the shape and atoms relaxed, in the same magnetic order, the pressure changes by +3.81 and −3.57 GPa, which is a bulk modulus of 184 GPa.", "The integral of the spin density's size, which is 0.25 μB per atom, changes by −16.93% when squeezed and by +12.32% when stretched, so d ln m/d ln V is 7.31. The net moment changes by −0.239 and +0.155 μB per formula unit."]}, "run_times": {"this_property": ["r²SCAN relaxation in a fixed cell, 3 runs (8 atoms, 686 k-points, spin-polarised, 3 steps): 15 to 20 s each on 16 vCPUs (Intel Xeon), summing to 52 s."]}}